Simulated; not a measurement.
{"title": "First ligand exchange, on hydroxylated α-Al₂O₃(0001), with 15.3 bridging OH per nm²: Ge(OMe)₄ binds at O–H and loses OMe as MeOH", "sort": "first ligand exchange", "process": "Steps of this sort occur in a precursor's half-cycle of atomic layer deposition. These molecules and this surface are one of many combinations that were calculated for comparison, and need not be a working process.", "equation": "O–H* + Ge(OMe)₄ → O–Ge(OMe)₃* + MeOH", "notation": "A star marks what is bound to the surface. OMe is methoxo.", "surface": "hydroxylated α-Al₂O₃(0001), with 15.3 bridging OH per nm²", "molecules": ["Ge(OMe)₄, tetramethoxygermane", "MeOH, methanol"], "series": [{"series": "on several surfaces: Ge(OMe)₄ binds at X–H and loses OMe as MeOH", "what_changes": "the surface", "here": "hydroxylated α-Al₂O₃(0001), with 15.3 bridging OH per nm²"}, {"series": "on hydroxylated α-Al₂O₃(0001), with 15.3 bridging OH per nm²: M(OMe)₄ binds at O–H and loses OMe as MeOH", "what_changes": "the central atom M", "here": "Ge"}, {"series": "on hydroxylated α-Al₂O₃(0001), with 15.3 bridging OH per nm²: GeL₄ binds at O–H and loses L as HL", "what_changes": "the ligand L", "here": "OMe"}], "method": {"slab": "The slab was cut from the bulk crystal, with 4 Al–O₃–Al layers, of which the lowest is held. Each outer Al was replaced by three H. Its back is bare and relaxed. The cell has r²SCAN+rVV10's own lattice constants. For this record DFT relaxed all but the 35 held atoms of the slab's 154 (Al₄₉H₂₁O₈₄), in a periodic cell of 12.58 by 12.58 Å at 120° (1.37 nm²) that is 25 Å high. Any DFT that went into making the slab beforehand, as for its lattice constants, was done in our DFT code, another plane-wave PAW code.", "dft": "Plane-wave PAW DFT in VASP 6.6.1, with a cutoff of 500 eV, the Γ point alone, Gaussian smearing of 0.01 eV and a dipole correction. Each gas is one molecule in a box, at the same cutoff. The PAW datasets are VASP's Al, C_GW_new, Ge_d, H_GW and O_GW_new, whose projectors are applied in real space on slabs. Structures were converged on r²SCAN+rVV10's own forces, to 0.03 eV/Å unless a doubt says otherwise, by our optimiser, in which a learned potential only chooses the next point. Each energy is then a single point from a fresh start, with its total moment held at a whole number. Where a closed shell on a slab had orbitals that polarise easily, or a narrow gap, a start with opposed moments was tried too, and a triplet if that won, if the gap was narrow or, in r²SCAN+rVV10, if one atom had filled and empty levels close together. A molecule with a small gap was tried at other total moments. Other methods began from r²SCAN+rVV10's moments, and on a slab kept an open shell's total. The lowest state is given, and that search can miss a lower one. The values in HSE06-D3(BJ), rev-vdW-DF2 and RPBE are such single points on r²SCAN+rVV10's structures, and not those methods' own minima or saddles. RPBE has no dispersion term, so can put a state that dispersion binds, as it does a large adsorbed molecule, far too high. Short launches in RPBE start each run, seed its spins, and print the charges of r²SCAN+rVV10's orbitals, which they then hold still. Their energies and forces, of which VASP can warn, aren't used.", "search": "Paths were searched with the potential PET-MAD (PET-MAD-S 1.6, learned from r²SCAN without spin), with D3(BJ) added. From 18 choices of reacting atoms it relaxed 269 poses with the bonds half made, tried to climb from 37 of them to saddles, and drove the bonds from 20 other starts, and found 29 paths, repeats included. The choices were of these sorts: at an OH bonded to two Al, with that group's own hydrogen; at an OH bonded to two Al, with the proton of a neighbour, an OH bonded to two Al. A second learned potential made 192 further searches for saddles and relaxed 200 poses of the adsorbed gas. The path that is given began as the second potential's proposal. 7 of the lowest paths were then tried in DFT. The record gives one that runs downhill from the gas if there is one, and otherwise the lowest, preferring those without side reactions. A lower path, or another reaction altogether, may exist. Any barrier between the gas and the path's start wasn't searched for in DFT.", "zero_point_terms": "They are harmonic, from the vibrations of 17 atoms at and around the reacting bonds, with all the others held. Each is for r²SCAN+rVV10's own states, and needn't suit a method whose value is between others. None is given for a value whose free molecule isn't wholly among those atoms. DFT's are from central differences of 0.03 Å, which soften the turning of an X–H, so that a free H₂'s or HF's reads up to about 200i cm⁻¹. "}, "known_errors": ["This sort of step missed our check against measurements. Against 4 measured apparent activation energies, of silanes with silica's OH and of water with Al–CH₃, with zero-point terms added, r²SCAN+rVV10 was off by 0.27 eV on average (31% of their mean size), and too low in 2. On the same structures the error was 0.26 eV (30%) in HSE06-D3(BJ), 0.28 eV (33%) in rev-vdW-DF2, 0.48 eV (56%) in RPBE. Of 5 differences over 0.3 eV between those cases, r²SCAN+rVV10 had the right sign in 3, and was off by 0.45 eV (55%) on average. One reference was measured in supercritical CO₂, and one is our slope through two measured rates. No barrier of a metal precursor, or on a nitride, was checked. As a rough test of energies, one molecule's ligand exchanges in r²SCAN+rVV10 released this share of a whole cycle's measured heat, which includes the film's condensation: 72% for Al₂O₃. These checks, and any counts of repeated searches, are from calculations in our DFT code, another code. On our DFT code's structures for 81 cases, VASP's barriers and energies differed from that code's by a mean 0.016 eV in r²SCAN+rVV10 (1.4% of their mean size), by 0.009 eV or less in HSE06-D3(BJ) and RPBE (under 1%), and by 0.031 eV in rev-vdW-DF2 (3%). In the 38 quickest of 64 cases that were repeated whole, r²SCAN+rVV10's values differed by a median 0.013 eV (1%). But three of those searches ended with another path or site, and had values up to fourfold, or 1.5 eV, apart.", "In 97 random steps of this kind, searched with one potential, a second search with twice the tries found a path more than 0.1 eV lower, or one with no barrier, in 16, where barriers averaged 0.9 eV. Three slower ones hadn't ended, and neither search can find a mechanism that wasn't among its routes.", "In our DFT code, a finer k-mesh moved barriers and reaction energies by under 0.01 eV on average (under 1%), and by 0.17 eV at most.", "Energies are electronic ones, extrapolated to no smearing, with no zero-point, thermal or entropy terms and no spin–orbit coupling. They hold for this slab and coverage, and the slab's size wasn't varied for this case."], "doubts": ["Some of these results are doubtful; see the notes after them."], "reacting_bonds": {"site_and_mechanism": "at an OH bonded to two Al, with the proton of a neighbour, an OH bonded to two Al", "bonds_to_form": ["H144–O157", "Ge155–O128"], "bonds_to_break": ["O124–H144", "Ge155–O157"], "pairs_that_the_search_drew_together": ["H151–O124"], "bonds_free_to_break_or_stay": ["O128–H151"]}, "outcome": "No barrier was found along this path. DFT followed it downhill to the reacted state. It starts 1.06 eV below the reactants apart, with the gas's nearest atom 1.5 Å from one of the surface's. That took a rough scan of the bonds' lengths out of a shallow minimum, which rose by no more than 0.03 eV. The path's largest rise is from the path's end to the products apart.", "values": [{"quantity": "barrier from the path's start to its end", "definition": "No saddle was found, in r²SCAN+rVV10. The other methods didn't test that.", "eV": {"r²SCAN+rVV10": 0.0}}, {"quantity": "largest rise", "definition": "Each method's own largest rise from one state to a later one, between the reactants and the products, among the states that it calculated. In r²SCAN+rVV10 it's from the path's end to the products apart.", "eV": {"r²SCAN+rVV10": 0.75, "HSE06-D3(BJ)": 0.71, "rev-vdW-DF2": 0.7, "RPBE": 1.07}, "agreement": "The slab's 3 methods with dispersion span 0.05 eV, or 7% of r²SCAN+rVV10's value.", "zero_point_term_to_add_eV": {"r²SCAN+rVV10": -0.05}}, {"quantity": "reaction energy", "definition": "The energy of the products apart less that of the reactants apart. It's negative where the step releases energy. The surface after was relaxed from this path's end, and may not be in its lowest form.", "eV": {"r²SCAN+rVV10": -0.61, "HSE06-D3(BJ)": -0.73, "rev-vdW-DF2": -0.52, "RPBE": 0.49}, "agreement": "The slab's 3 methods with dispersion agree on the sign, and span 0.21 eV, or 34% of r²SCAN+rVV10's value. RPBE, without dispersion, has the opposite sign to r²SCAN+rVV10."}, {"quantity": "reaction energy to the lowest product found", "definition": "The same equation's energy, to the lowest product of a separate search over sites and conformers, which a learned potential proposed and DFT relaxed. No path to that product was calculated. This case's series take this value. Its route or site, before it relaxed: at an OH bonded to two Al, with the proton of a neighbour, an OH bonded to two Al. In it O114 is bonded to Ge155, Al110 and Al100; O128 is bonded to H135, Al109 and Al100; H135 is bonded to O128; Ge155 is bonded to O114, O167, O157 and O172.", "eV": {"r²SCAN+rVV10": -0.85, "HSE06-D3(BJ)": -0.98, "rev-vdW-DF2": -0.77, "RPBE": 0.26}, "agreement": "The slab's 3 methods with dispersion agree on the sign, and span 0.21 eV, or 25% of r²SCAN+rVV10's value. RPBE, without dispersion, has the opposite sign to r²SCAN+rVV10."}, {"quantity": "reaction energy before anything leaves", "definition": "The energy of the path's end less that of the reactants apart.", "eV": {"r²SCAN+rVV10": -1.36, "HSE06-D3(BJ)": -1.44, "rev-vdW-DF2": -1.22, "RPBE": 0.32}, "agreement": "The slab's 3 methods with dispersion agree on the sign, and span 0.22 eV, or 16% of r²SCAN+rVV10's value. RPBE, without dispersion, has the opposite sign to r²SCAN+rVV10."}, {"quantity": "desorption energy of what leaves", "definition": "The energy of the products apart less that of the path's end. It includes the surface's relaxation afterwards, and no barrier to it was searched for.", "eV": {"r²SCAN+rVV10": 0.75, "HSE06-D3(BJ)": 0.71, "rev-vdW-DF2": 0.7, "RPBE": 0.17}, "agreement": "The slab's 3 methods with dispersion agree on the sign, and span 0.05 eV, or 7% of r²SCAN+rVV10's value. RPBE, without dispersion, has the same sign as r²SCAN+rVV10.", "zero_point_term_to_add_eV": {"r²SCAN+rVV10": -0.05}}], "notes": ["HSE06-D3(BJ)'s exact exchange is on VASP's coarser grid (PRECFOCK = Fast). "], "states": {"about": "All of these are r²SCAN+rVV10's, unless a key names another method. An atom's number is its place in the cell, and a bonded neighbour is any atom within about 1.3 times the sum of the covalent radii, which at a saddle can be a mere contact. Energies count from the surface before the step, with any arriving gas far away. Stiff vibrations are the harmonic ones above 1300 cm⁻¹, of the atoms around the reacting bonds alone. A slab's gap and edges are those of the whole thin slab at its k-points, surface states and underside included, so they aren't the material's own. Where a molecule has no bound empty level, its LUMO is a state of its box. The dipole is the whole cell's, and is positive where its positive end is on top. Bader's charges are from VASP's smooth valence density, in basins that critic2 found, and in tests lay up to 0.23 e from those of our DFT code (about 6% of Si's, and 10% of H's). ", "in_order": [{"state": "the surface before the step", "is": "a minimum", "lengths_Å": {"O124–H144": 0.96, "H151–O124": 2.08, "O128–H151": 0.97}, "stiff_vibrations_per_cm": [3584, 3870], "bonded_neighbours_Å": {"O124": "H144 0.96, Al110 1.82, Al103 1.93", "O128": "H151 0.97, Al109 1.82, Al100 1.92", "H144": "O124 0.96", "H151": "O128 0.97"}, "bader_charges_e": {"O124": -1.47, "O128": -1.53, "H144": 0.63, "H151": 0.68}, "gap_eV": {"r²SCAN+rVV10": 4.97, "HSE06-D3(BJ)": 5.66}, "band_edges_from_the_vacuum_eV": {"r²SCAN+rVV10": {"highest_filled": -5.57, "lowest_empty": -0.6}, "HSE06-D3(BJ)": {"highest_filled": -6.32, "lowest_empty": -0.67}}, "dipole_e_Å": 0.85}, {"state": "the arriving gas", "is": "a molecule of GeC₄H₁₂O₄", "lengths_Å": {"Ge155–O157": 1.76}, "stiff_vibrations_per_cm": [1462, 1484, 1493, 2996, 3064, 3097], "bonded_neighbours_Å": {"Ge155": "O167 1.76, O172 1.76, O157 1.76, O162 1.76", "O157": "C156 1.43, Ge155 1.76"}, "bader_charges_e": {"Ge155": 2.43, "O157": -1.18}, "homo_lumo_gap_eV": {"r²SCAN+rVV10": 6.09, "HSE06-D3(BJ)": 7.14}}, {"state": "the path's start", "is": "a minimum", "energy_eV": -1.06, "lengths_Å": {"H144–O157": 1.45, "Ge155–O128": 1.78, "O124–H144": 1.05, "Ge155–O157": 1.91, "H151–O124": 1.0, "O128–H151": 2.22}, "bonded_neighbours_Å": {"O124": "H151 1.00, H144 1.05, Al110 1.92, Al103 2.09", "O128": "Ge155 1.78, Al109 1.84, Al100 2.03", "H144": "O124 1.05", "H151": "O124 1.00", "Ge155": "O128 1.78, O172 1.82, O167 1.87, O162 1.88, O157 1.91", "O157": "C156 1.42, Ge155 1.91"}, "bader_charges_e": {"O124": -1.47, "O128": -1.46, "H144": 0.68, "H151": 0.7, "Ge155": 2.47, "O157": -1.2, "sum over the atoms from the gas": -0.13}, "gap_eV": {"r²SCAN+rVV10": 5.07, "HSE06-D3(BJ)": 5.8}, "dipole_e_Å": 0.69}, {"state": "the path's end", "is": "a minimum", "energy_eV": -1.36, "lengths_Å": {"H144–O157": 0.99, "Ge155–O128": 1.72, "O124–H144": 1.74, "Ge155–O157": 4.32, "H151–O124": 0.98, "O128–H151": 2.24}, "bonded_neighbours_Å": {"O124": "H151 0.98, Al110 1.84, Al103 1.94", "O128": "Ge155 1.72, Al109 1.85, Al100 2.03", "H144": "O157 0.99", "H151": "O124 0.98", "Ge155": "O128 1.72, O172 1.77, O167 1.77, O162 1.78", "O157": "H144 0.99, C156 1.42"}, "bader_charges_e": {"O124": -1.5, "O128": -1.42, "H144": 0.67, "H151": 0.67, "Ge155": 2.44, "O157": -1.23}, "gap_eV": {"r²SCAN+rVV10": 4.71, "HSE06-D3(BJ)": 5.55}, "dipole_e_Å": 0.97}, {"state": "the surface after the step", "is": "a minimum", "lengths_Å": {"Ge155–O128": 1.72, "H151–O124": 0.97, "O128–H151": 2.26}, "stiff_vibrations_per_cm": [3600], "bonded_neighbours_Å": {"O124": "H151 0.97, Al110 1.82, Al103 1.91", "O128": "Ge155 1.72, Al109 1.85, Al100 2.03", "H151": "O124 0.97", "Ge155": "O128 1.72, O172 1.77, O167 1.78, O162 1.78"}, "bader_charges_e": {"O124": -1.51, "O128": -1.42, "H151": 0.67, "Ge155": 2.44}, "gap_eV": {"r²SCAN+rVV10": 4.74, "HSE06-D3(BJ)": 5.52}, "band_edges_from_the_vacuum_eV": {"r²SCAN+rVV10": {"highest_filled": -5.39, "lowest_empty": -0.65}, "HSE06-D3(BJ)": {"highest_filled": -6.16, "lowest_empty": -0.64}}, "dipole_e_Å": 0.98}, {"state": "the leaving gas", "is": "a molecule of CH₄O", "lengths_Å": {"H144–O157": 0.96}, "stiff_vibrations_per_cm": [1368, 1465, 1486, 1502, 2980, 3034, 3107, 3798], "bonded_neighbours_Å": {"H144": "O157 0.96", "O157": "H144 0.96, C156 1.42"}, "bader_charges_e": {"H144": 0.6, "O157": -1.16}, "homo_lumo_gap_eV": {"r²SCAN+rVV10": 6.38, "HSE06-D3(BJ)": 7.06}}]}, "structures": {"about": "Positions in Å of the reacting groups and the atoms that hold them, with the vacuum along +z. The slab is periodic in its plane, so two bonded atoms may be printed a cell apart. The minima and saddles are r²SCAN+rVV10's.", "the path's start": "Al100 1.76 5.17 11.43; Al103 5.44 8.34 11.33; Al109 3.58 3.12 11.73; Al110 2.65 7.77 11.68; O124 4.23 7.21 12.60; O128 3.18 4.59 12.76; H144 4.09 7.08 13.64; H151 4.57 6.29 12.40; Ge155 3.29 4.65 14.53; C156 5.06 6.71 15.68; O157 3.89 6.43 14.92; H158 4.97 7.74 16.04; H159 5.15 6.05 16.55; H160 5.97 6.63 15.08; C161 1.28 5.97 16.07; O162 1.58 5.38 14.82; H163 1.71 5.39 16.91; H164 1.67 6.99 16.13; H165 0.20 5.99 16.19; C166 5.51 3.30 15.86; O167 5.07 4.11 14.78; H168 5.11 3.63 16.82; H169 6.61 3.36 15.88; H170 5.22 2.25 15.72; C171 1.50 2.70 15.62; O172 2.84 3.10 15.36; H173 1.02 3.33 16.37; H174 0.88 2.68 14.72; H175 1.56 1.68 16.02", "the path's end": "Al100 1.76 5.19 11.40; Al103 5.40 8.31 11.40; Al109 3.59 3.10 11.70; Al110 2.70 7.78 11.72; O124 4.24 7.34 12.61; O128 3.19 4.59 12.71; H144 4.59 7.90 14.22; H151 4.50 6.40 12.56; Ge155 3.21 4.47 14.43; C156 5.90 7.92 15.70; O157 4.78 8.46 15.01; H158 6.28 8.69 16.37; H159 5.62 7.05 16.31; H160 6.69 7.63 15.00; C161 2.33 6.31 16.32; O162 2.10 5.72 15.03; H163 2.48 5.54 17.09; H164 3.20 6.98 16.28; H165 1.44 6.89 16.57; C166 5.31 4.20 16.26; O167 4.88 4.71 14.99; H168 4.82 4.73 17.08; H169 6.38 4.37 16.32; H170 5.10 3.13 16.35; C171 1.42 2.67 15.56; O172 2.79 2.96 15.25; H173 0.91 3.55 15.96; H174 0.88 2.30 14.68; H175 1.43 1.89 16.33"}, "notes_on_the_results": {"doubts": ["The path's start is a minimum at -1.06 eV in r²SCAN+rVV10, in which O128–H151 parted already. No saddle was located for that, and the path covers only the way on from there."]}, "run_times": ["search for the step's paths with the learned potential PET-MAD and D3(BJ) (175 atoms): 11,917 s on 16 vCPUs (AMD EPYC).", "first guesses at the step's saddles with the learned potential PET-MAD and D3(BJ) (175 atoms): 1,087 s on 16 vCPUs (AMD EPYC).", "searches for saddles and their ends with a learned potential, and not DFT, 3 runs (175 atoms): 38 to 572 s each on one shared H100.", "turning groups about their bonds, with no energies: 4 s on 4 vCPUs (AMD EPYC).", "relaxations with a learned potential, and not DFT, 2 runs (169 to 175 atoms): 57 to 81 s each on one shared H100.", "checks of the proposed structures with the learned potential PET-MAD and D3(BJ), 2 runs (175 atoms): 59 to 889 s each on 8 vCPUs (AMD EPYC).", "r²SCAN+rVV10 relaxation in VASP, with the learned potential PET-MAD choosing the steps, 10 runs (154 to 175 atoms): 494 to 2,328 s each on 32 vCPUs (AMD EPYC, Intel Xeon).", "r²SCAN+rVV10 single point in VASP, after a rough start in RPBE, 12 runs (154 to 175 atoms): 319 to 534 s each on 32 vCPUs (AMD EPYC, Intel Xeon).", "r²SCAN+rVV10 relaxation of a molecule in VASP, with the learned potential PET-MAD choosing the steps, 3 runs (6 to 21 atoms): 65 to 323 s each on 8 vCPUs (AMD EPYC, Intel Xeon).", "r²SCAN+rVV10 single point of a molecule in VASP, after a rough start in RPBE, 3 runs (6 to 21 atoms): 89 to 245 s each on 8 vCPUs (AMD EPYC, Intel Xeon).", "r²SCAN+rVV10 search for saddles and their ends in VASP, with the learned potential PET-MAD choosing the steps (175 atoms): 20,607 s on 32 vCPUs (AMD EPYC).", "search for the lowest product with the learned potential PET-MAD and D3(BJ) (175 atoms): 891 s on 16 vCPUs (AMD EPYC).", "rev-vdW-DF2 single point in VASP, after a rough start in RPBE, 5 runs (154 to 175 atoms): 278 to 342 s each on 16 vCPUs (AMD EPYC, Intel Xeon).", "RPBE single point in VASP, after a rough start in RPBE, 5 runs (154 to 175 atoms): 197 to 285 s each on 16 vCPUs (AMD EPYC).", "HSE06-D3(BJ) single point in VASP, after a rough start in RPBE, 5 runs (154 to 175 atoms): 743 to 930 s each on 32 vCPUs (AMD EPYC, Intel Xeon).", "rev-vdW-DF2 single point of a molecule in VASP, after a rough start in RPBE, 2 runs (6 to 21 atoms): 49 to 101 s each on 8 vCPUs (AMD EPYC).", "RPBE single point of a molecule in VASP, after a rough start in RPBE, 2 runs (6 to 21 atoms): 16 to 52 s each on 8 vCPUs (AMD EPYC).", "HSE06-D3(BJ) single point of a molecule in VASP, after a rough start in RPBE, 2 runs (6 to 21 atoms): 31 to 77 s each on 8 vCPUs (AMD EPYC).", "r²SCAN+rVV10 force constants by finite differences in VASP, 4 runs (154 to 175 atoms): 4,829 to 11,433 s each on 32 vCPUs (AMD EPYC).", "r²SCAN+rVV10 force constants by finite differences in VASP, 2 runs (6 to 21 atoms): 679 to 2,834 s each on 8 vCPUs (AMD EPYC)."]}